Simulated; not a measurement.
{"formula": "GeAsP", "space_group": "P2_1", "property": "piezoelectric response", "method": {"name": "r²SCAN+rVV10, from the Berry phases and stresses of strained cells, the Born charges and the vibrations at Γ, at 0 K, with the response to a field in r²SCAN", "program": "dft", "known_error": "In our tests of r²SCAN on three crystals like wurtzite, d₃₃ was 2 to 20% from the measured one, and a soft crystal's coefficients, or those whose electrons' and atoms' parts largely cancel, can be much further off."}, "notes": ["The coefficients are the independent ones of one domain, in Voigt's notation, with x along a and y in the plane of a and b. e is for a held strain, and d for a free crystal. Both change sign in the inverted crystal."], "caution": "The crystal's structure or ground state is in some doubt; see the notes after the results.", "values": {"largest_longitudinal_e_C_per_m2": 0.17, "largest_longitudinal_d_pC_per_N": 3.2, "largest_shear_d_pC_per_N": 6.9, "size_of_hydrostatic_d_pC_per_N": 3.0, "largest_longitudinal_g_mV_m_per_N": 28.6, "largest_thickness_coupling_k2_percent": 0.2, "largest_shear_thickness_coupling_k2_percent": 0.7, "largest_clamped_film_e31f_C_per_m2": 0.2, "largest_harvesting_figure_GPa": 0.32, "e_C_per_m2": {"e14": 0.13, "e16": 0.01, "e21": -0.05, "e22": -0.06, "e23": -0.07, "e25": 0.15, "e34": -0.03, "e36": 0.03}, "d_pC_per_N": {"d14": 4.8, "d16": -0.2, "d21": 0.3, "d22": 0.0, "d23": -3.3, "d25": 6.0, "d34": -1.1, "d36": 0.6}, "elastic_constants_GPa": {"C11": 109, "C12": 29.7, "C13": 21.8, "C22": 110, "C23": 21.8, "C33": 25.5, "C44": 27.8, "C55": 26.4, "C66": 62.0, "C15": -0.2, "C25": 0.5, "C35": 1.2, "C46": 4.0}}, "structure": {"cell": {"a": 5.103, "b": 5.104, "c": 5.177, "beta": 89.97}, "sites": [["Ge", "2a", 0.2452, 0, 0.0001], ["As", "2a", 0.4068, 0.6559, 0.2918], ["P", "2a", 0.0837, 0.3329, 0.2686]], "relaxed_in": "r²SCAN+rVV10", "starting_structure": "a calculated one from the Alexandria database"}, "ground_state": {"method": "r²SCAN+rVV10", "program": "dft", "energy_above_hull_meV_per_atom": 23, "magnetic_order": "none"}, "notes_on_the_results": {"notes": ["The longitudinal e is largest in size along (x, y, z) = (−0.51, 0.63, 0.59), at −0.17 C/m². Of that, −0.21 comes from the electrons with the atoms held, and +0.04 from the atoms' shifts.", "A plate's most nearly longitudinal thickness vibration has a coupling k² of up to 0.2%, with the plate's normal along (x, y, z) = (−0.37, 0.50, 0.78). Along it, the static permittivity with the cell held is 12.2, and the stiffness against stretching is 62 GPa. A shear thickness vibration's k² is up to 0.7%, with the normal along (x, y, z) = (−0.70, −0.70, 0.17). Its motion is along (x, y, z) = (0.04, 0.03, 1.00), with an e of 0.15 C/m² in size and a stiffness at zero field of 26.5 GPa. The static permittivity along that normal is 13.6.", "In a film that its substrate holds in the plane, the transverse coefficient e₃₁,f, which is the charge on its faces for a stretch in the plane, is up to 0.20 C/m² in size, with the film's normal along b. With that normal, e₃₁,f is −0.20 C/m² for a stretch along (x, y, z) = (−0.67, 0.00, 0.74), against +0.11 for one across that. Of the −0.20, −0.22 comes from the electrons with the atoms held, and +0.02 from the atoms' shifts. The harvesting figure e₃₁,f²/ε is up to 0.32 GPa, with the normal along b, where the film's relative permittivity is 13.6.", "In size, the largest longitudinal d is 3.2 pC/N, along (x, y, z) = (−0.46, 0.58, 0.67). The largest voltage coefficient g of a plate with electrodes on its faces, which is d over the free crystal's permittivity, both along its normal, is 28.6 mV m/N, along (x, y, z) = (−0.44, 0.56, 0.70). The largest shear coefficient of any cut is 6.9 pC/N in size, with the field along b, and the shear in the plane normal to the field. The hydrostatic coefficient, which is the polarisation that an equal pressure on all sides gives, is 3.0 pC/N in size. For a field along the polar axis, in whichever sense gives the larger result, the least of the three principal strain coefficients is −2.0 pC/N.", "The remaining notes are on the crystal's structure and ground state.", "At its size, the gap in r²SCAN+rVV10 is typically 20 to 40% too narrow, by our tests, and can be under half the real one."]}, "run_times": {"this_property": ["r²SCAN+rVV10 finite-difference Γ-point phonons with their ground state (6 atoms, 108 k-points): 44 s on 16 vCPUs (AMD EPYC).", "r²SCAN DFPT permittivity and Born charges with their ground state (6 atoms, 108 k-points, 400-point k-mesh for the density and further k-points of its own for the field's response): 38 s on 16 vCPUs (AMD EPYC).", "r²SCAN+rVV10 single point with Berry-phase polarisation, 5 runs (6 atoms, 7×7×7 k-mesh): 15 to 18 s each on 4 vCPUs (AMD EPYC), summing to 82 s.", "r²SCAN+rVV10 single point with Berry-phase polarisation, 4 runs (6 atoms, 7×7×7 k-mesh): 10 to 12 s each on 16 vCPUs (AMD EPYC), summing to 44 s.", "Together these used 39 vCPU-minutes."]}}